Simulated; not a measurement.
{"formula": "NiZr3S6", "space_group": "P-31c", "property": "band gap", "method": {"name": "HSE06, without phonons or spin–orbit coupling", "program": "dft", "known_error": "In our tests HSE06 left no gap in two magnets that are measured to have one of about 1 eV or more."}, "notes": ["The calculation keeps the crystal's symmetry, so it could miss a gap that needs orbitals or charges to order, or atoms to pair.", "The remaining notes are on the crystal's structure and ground state.", "Without a U, r²SCAN can turn an insulating sulfide or selenide with moments into a metal, as r²SCAN did GaV₄S₈ in our tests, though most such metals had no gap in HSE06 either.", "r²SCAN can give a metal moments that are too large, or that the real one lacks, and can choose the wrong order."], "values": {"band_gap_eV": 0.0}, "structure": {"cell": {"a": 6.252, "c": 11.643}, "sites": [["Ni", "2c", "1/3", "2/3", 0.25], ["Zr", "2b", 0, 0, 0], ["Zr", "4f", "1/3", "2/3", 0.5109], ["S", "12i", 0.014, 0.3422, 0.1299]], "relaxed_in": "r²SCAN", "starting_structure": "a guess, made by putting other elements into another crystal's structure, and relaxing or resizing it with learned potentials"}, "ground_state": {"method": "r²SCAN", "program": "dft", "energy_above_hull_meV_per_atom": 61, "band_gap_eV": 0.0, "magnetic_order": "antiferromagnetic"}, "run_times": {"this_property": ["HSE06 single point with band energies, 2 runs (40 atoms, 18 k-points, bands at 14 k-points, spin-polarised): 4.4 to 5.8 min each on 32 vCPUs (Intel Xeon).", "PBEsol+U single point, 2 runs (40 atoms, 4 k-points, spin-polarised): 24 to 25 s each on 4 vCPUs (Intel Xeon).", "PBEsol+U search for the lowest filling of the orbitals (40 atoms, 4 k-points, spin-polarised, light settings): 8.0 min on 16 vCPUs (Intel Xeon).", "Together these used 7.6 vCPU-hours."]}}